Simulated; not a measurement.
{"material": "amorphous SiO₂/largely crystalline HfO₂ with an oxide layer of 75% Y and 25% Lu", "family": "dipole layers between amorphous silica and largely crystalline hafnia", "design": {"dopant": "Y", "codopant": "Lu", "share": 25}, "added_cations_1e14_per_cm2": {"Lu": 1.81, "Y": 5.44}, "method": "Learned potentials made this structure. NEP89 quenched the two films, and PET-MAD relaxed them, and then, with every mass set to 25 u, melted the middle of the stack at 5000 K, held it at 3200 K for 4.5 ps, cooled it to 1400 K in 9 ps and then to 100 K, and relaxed it. r²SCAN at 500 eV (PAW, Γ point, dipole correction) then relaxed it for up to 12 steps, towards 0.12 eV/Å. Atoms tagged 0 stayed where the potentials put them, and those tagged 2 moved as one body. The undoped stacks' and crystalline oxides' values were calculated beforehand in the DFT code, with the same PAW files. A threshold shift is the vacuum step of a blank, which is the same stack with a layer of HfO₂, less this stack's.", "check_against_measurements": "This method missed its check: for six elements, differences between mean shifts were 0.32 V off, where 0.25 was allowed and predicting no change gives 0.44. That supports a large change's direction, and not its size. The other quantities are unchecked. No measured shift was compared for Lu. Measured with Y alone, in other stacks: −0.14 V for 0.1 nm of its oxide, and −0.22 V for 0.7 nm (Zheng et al., IEEE Transactions on Electron Devices, 2022).", "limits": "There is no silicon channel, gate metal or fixed charge, and the layer was put at the interface by hand. The potentials have no explicit long-range electrostatics. PET-MAD's energies favour large dipoles more than r²SCAN's do, so it probably exaggerates differences between layers. The slab's free faces can set its gap. The melt's height is fixed by an assumed volume for each oxide, which the added thickness mostly repeats.", "note": "This is one small glass. Its step scatters from glass to glass by 0.6 to 1.2 V, depending on the layer, so only the mean of many is a prediction. A state's shares are as the DFT code divides it among the atoms, and another division would give other shares.", "zero_of_the_shifts": "The blank only adds HfO₂ to HfO₂, which should shift nothing, yet its vacuum step lies 0.26 ± 0.05 V from that of the stack with no layer, for an unknown cause. So the zero of these shifts is unsure by about that much, and those from the blank were mostly more negative than the measured ones.", "threshold_shift_of_all_cells_V": {"mean": -0.288, "standard_error": 0.077, "cells": 128, "mean_from_the_stack_with_no_layer": -0.024}, "r2SCAN": {"vacuum_step_hafnia_less_silica_eV": -0.212, "slab_gap_eV": 4.278, "highest_filled_state_shares": {"O": 0.92, "Si": 0.0, "Hf": 0.04, "Y": 0.01, "Lu": 0.03}, "lowest_empty_state_shares": {"O": 0.67, "Si": 0.29, "Hf": 0.01, "Y": 0.03, "Lu": 0.0}, "threshold_shift_V": -0.555, "largest_force_left_eV_per_angstrom": 0.056, "dopants": {"Lu": {"effective_coordination_number": 6.14, "oxygen_bond_angstrom": 2.241, "share_of_its_oxygens_on_Si": 0.5, "share_of_its_oxygens_on_Hf": 0.67}, "Y": {"effective_coordination_number": 5.43, "oxygen_bond_angstrom": 2.28, "share_of_its_oxygens_on_Si": 0.54, "share_of_its_oxygens_on_Hf": 0.57}}, "Si_O_Si_bridges": 40, "oxygens_on_one_Si": 17, "O_O_bonds": 0}, "structure_from_the_learned_potentials": {"cell_angstrom": [10.5, 10.5, 29.0], "elements": "O Si Si O O Si Si O O Si O O O O O O Si Si O O O O O Si O O O O O Si O O Si Si Si O O O O O Si O Si O O Si O Si O O O O O O Si Si Si O Si O Si O O O O O Si Si Si O O O O O Hf O O O O O Hf O Hf O Hf O O O O Hf O O O O O Hf O Hf Hf O Hf O O Hf Hf O O O O Hf O O Hf O O Hf Hf O Hf Hf O Hf Hf O O O Hf O O O O Hf O Hf O O Hf Hf O O O O O O Y O Lu Y Y O O O Y Y O O O Lu O Y O O O O", "tags": "10001001011011011111001100001111101001110010110010011001110010110010011122221221212122121122222112222121121211221221121211111121211221122211111111111111111111111111", "positions_angstrom": [[1.085, 2.509, 10.869], [0.858, 0.258, 6.483], [0.683, 7.931, 6.135], [0.767, 7.976, 7.765], [8.824, 3.418, 17.01], [5.648, 7.048, 6.39], [1.409, 3.101, 6.548], [6.222, 4.481, 11.799], [6.904, 7.275, 5.338], [2.949, 8.278, 10.964], [9.568, 2.024, 12.646], [8.52, 2.298, 8.011], [0.662, 4.366, 15.924], [0.727, 3.25, 18.35], [2.857, 6.079, 7.855], [2.033, 9.148, 9.988], [1.609, 0.768, 16.376], [7.23, 3.368, 16.653], [4.385, 6.182, 12.494], [3.374, 7.062, 10.026], [10.346, 3.455, 6.29], [1.143, 9.414, 5.601], [2.062, 7.492, 12.142], [9.303, 9.058, 11.372], [4.306, 6.373, 5.734], [8.108, 4.556, 6.789], [7.948, 8.412, 7.422], [8.141, 2.042, 5.538], [2.2, 10.043, 15.505], [8.242, 3.053, 9.403], [7.318, 2.375, 15.332], [4.122, 9.072, 11.668], [5.168, 5.474, 11.198], [8.178, 8.204, 5.801], [5.965, 1.404, 14.572], [1.36, 10.481, 8.006], [1.685, 6.778, 5.607], [1.126, 0.346, 12.455], [6.646, 8.913, 9.427], [9.906, 8.51, 12.755], [8.206, 0.493, 6.091], [6.148, 6.028, 7.538], [8.151, 1.455, 12.052], [6.993, 0.261, 7.186], [8.141, 7.896, 11.15], [2.933, 6.502, 13.217], [1.627, 2.932, 8.135], [8.802, 3.104, 6.614], [10.051, 9.254, 9.911], [5.395, 8.51, 7.119], [6.852, 3.969, 9.04], [7.9, 2.056, 10.58], [4.226, 4.786, 10.039], [9.749, 0.4, 6.605], [2.838, 5.842, 6.261], [0.876, 3.482, 9.576], [7.262, 7.409, 9.886], [5.964, 6.801, 10.61], [6.639, 9.308, 7.854], [1.596, 1.596, 5.915], [0.745, 1.879, 12.363], [2.412, 4.269, 5.975], [4.883, 2.596, 14.344], [6.981, 1.915, 13.035], [9.667, 7.594, 5.612], [8.064, 9.692, 5.096], [2.988, 5.645, 9.402], [0.899, 9.18, 8.856], [7.376, 5.182, 8.106], [8.109, 6.312, 9.048], [8.263, 10.321, 11.78], [1.603, 4.916, 9.832], [4.762, 6.607, 22.092], [4.432, 8.356, 23.903], [3.283, 10.107, 23.477], [7.24, 4.857, 23.857], [4.83, 8.098, 16.54], [9.685, 8.36, 23.9], [7.283, 10.11, 21.898], [3.29, 1.324, 19.721], [0.619, 1.357, 22.371], [1.209, 4.965, 20.201], [5.876, 4.856, 22.379], [0.827, 1.32, 20.223], [3.286, 3.106, 23.475], [1.988, 4.862, 23.853], [3.426, 6.652, 18.305], [7.289, 6.601, 21.896], [6.024, 10.339, 13.911], [7.647, 9.966, 19.64], [4.759, 3.107, 22.084], [4.758, 10.11, 22.093], [10.01, 6.61, 22.088], [1.987, 1.357, 23.843], [9.684, 4.862, 23.904], [2.207, 10.127, 19.726], [6.226, 8.323, 20.301], [8.539, 6.607, 23.48], [5.874, 1.359, 22.382], [9.682, 1.353, 23.899], [8.537, 3.108, 23.486], [8.523, 1.462, 19.755], [2.034, 3.111, 21.891], [4.693, 5.093, 17.651], [2.391, 3.741, 15.143], [7.289, 3.108, 21.899], [5.635, 0.656, 16.052], [10.01, 3.111, 22.095], [3.742, 3.74, 18.718], [2.123, 3.036, 19.757], [10.004, 10.107, 22.082], [7.243, 8.357, 23.849], [10.185, 4.966, 17.843], [2.034, 10.104, 21.89], [2.038, 6.606, 21.891], [7.25, 2.99, 19.864], [7.407, 6.391, 19.791], [4.428, 1.362, 23.903], [4.867, 8.272, 18.737], [3.286, 6.606, 23.478], [6.319, 4.638, 16.236], [6.245, 9.144, 15.704], [1.969, 6.856, 19.802], [6.412, 2.83, 17.954], [9.014, 6.303, 16.857], [8.09, 8.628, 16.169], [0.625, 4.861, 22.376], [3.396, 8.366, 20.18], [1.99, 8.359, 23.848], [8.659, 4.807, 19.314], [0.839, 8.476, 20.202], [8.537, 10.106, 23.479], [7.24, 1.361, 23.858], [9.615, 8.225, 17.465], [8.571, 7.958, 19.3], [4.43, 4.853, 23.898], [0.623, 8.361, 22.372], [5.872, 8.358, 22.379], [6.035, 6.535, 18.357], [6.027, 1.401, 20.202], [0.745, 6.812, 18.083], [2.68, 2.011, 16.403], [9.054, 10.062, 18.171], [2.301, 5.108, 13.604], [4.757, 1.188, 18.096], [6.216, 9.855, 18.247], [9.727, 3.105, 14.868], [6.132, 8.847, 12.341], [1.267, 9.124, 13.747], [9.731, 3.781, 9.568], [6.161, 4.744, 20.299], [1.226, 0.097, 17.874], [8.803, 6.993, 14.706], [2.569, 7.953, 16.482], [6.724, 7.781, 14.102], [8.521, 4.825, 14.214], [0.123, 1.359, 15.988], [10.054, 1.444, 18.285], [1.188, 2.732, 13.678], [6.424, 4.184, 13.867], [3.513, 9.704, 18.098], [0.245, 8.135, 15.646], [2.963, 7.593, 14.406], [3.562, 5.051, 16.062]]}, "structure_after_r2SCAN": {"cell_angstrom": [10.5, 10.5, 29.0], "elements": "O Si Si O O Si Si O O Si O O O O O O Si Si O O O O O Si O O O O O Si O O Si Si Si O O O O O Si O Si O O Si O Si O O O O O O Si Si Si O Si O Si O O O O O Si Si Si O O O O O Hf O O O O O Hf O Hf O Hf O O O O Hf O O O O O Hf O Hf Hf O Hf O O Hf Hf O O O O Hf O O Hf O O Hf Hf O Hf Hf O Hf Hf O O O Hf O O O O Hf O Hf O O Hf Hf O O O O O O Y O Lu Y Y O O O Y Y O O O Lu O Y O O O O", "tags": "10001001011011011111001100001111101001110010110010011001110010110010011122221221212122121122222112222121121211221221121211111121211221122211111111111111111111111111", "positions_angstrom": [[1.165, 2.488, 10.772], [0.858, 0.258, 6.483], [0.683, 7.931, 6.135], [0.767, 7.976, 7.765], [9.264, 3.455, 16.821], [5.648, 7.048, 6.39], [1.409, 3.101, 6.548], [6.365, 4.464, 11.733], [6.904, 7.275, 5.338], [3.042, 8.266, 10.894], [9.745, 2.039, 12.601], [8.52, 2.298, 8.011], [1.12, 4.367, 15.744], [1.176, 3.27, 18.16], [2.857, 6.079, 7.855], [2.046, 9.093, 9.964], [2.001, 0.761, 16.163], [7.666, 3.443, 16.487], [4.673, 6.331, 12.403], [3.514, 7.092, 9.93], [10.346, 3.455, 6.29], [1.143, 9.414, 5.601], [2.232, 7.399, 12.072], [9.413, 9.029, 11.371], [4.306, 6.373, 5.734], [8.108, 4.556, 6.789], [7.948, 8.412, 7.422], [8.141, 2.042, 5.538], [2.618, 10.099, 15.228], [8.28, 3.072, 9.401], [7.649, 2.487, 15.153], [4.163, 9.122, 11.606], [5.32, 5.462, 11.127], [8.178, 8.204, 5.801], [6.215, 1.443, 14.418], [1.36, 10.481, 8.006], [1.685, 6.778, 5.607], [1.197, 0.283, 12.288], [6.709, 8.933, 9.425], [10.097, 8.422, 12.683], [8.206, 0.493, 6.091], [6.148, 6.028, 7.538], [8.336, 1.434, 12.019], [6.993, 0.261, 7.186], [8.221, 7.896, 11.125], [3.195, 6.48, 13.128], [1.627, 2.932, 8.135], [8.802, 3.104, 6.614], [10.069, 9.249, 9.87], [5.395, 8.51, 7.119], [6.852, 3.969, 9.04], [8.027, 2.032, 10.556], [4.27, 4.784, 10.056], [9.749, 0.4, 6.605], [2.838, 5.842, 6.261], [0.91, 3.516, 9.556], [7.382, 7.427, 9.83], [6.081, 6.748, 10.447], [6.639, 9.308, 7.854], [1.596, 1.596, 5.915], [0.914, 1.836, 12.26], [2.412, 4.269, 5.975], [5.113, 2.654, 14.27], [7.135, 1.892, 12.956], [9.667, 7.594, 5.612], [8.064, 9.692, 5.096], [3.048, 5.657, 9.404], [0.899, 9.18, 8.856], [7.376, 5.182, 8.106], [8.197, 6.313, 8.973], [8.447, 10.312, 11.798], [1.652, 4.941, 9.829], [5.268, 6.634, 21.881], [4.938, 8.384, 23.692], [3.789, 10.134, 23.266], [7.746, 4.884, 23.646], [5.214, 8.147, 16.357], [10.191, 8.387, 23.689], [7.789, 10.137, 21.687], [3.745, 1.35, 19.561], [1.125, 1.384, 22.16], [1.688, 4.993, 19.988], [6.382, 4.883, 22.168], [1.296, 1.327, 19.994], [3.792, 3.134, 23.264], [2.494, 4.889, 23.642], [3.878, 6.663, 18.094], [7.795, 6.628, 21.685], [6.154, 10.335, 13.801], [8.075, 10.028, 19.436], [5.265, 3.134, 21.873], [5.264, 10.137, 21.882], [10.516, 6.638, 21.876], [2.493, 1.384, 23.632], [10.19, 4.889, 23.693], [2.671, 10.149, 19.528], [6.7, 8.37, 20.09], [9.045, 6.634, 23.269], [6.38, 1.386, 22.171], [10.188, 1.38, 23.688], [9.043, 3.135, 23.274], [9.011, 1.518, 19.564], [2.54, 3.138, 21.68], [5.14, 5.121, 17.47], [2.876, 3.659, 14.957], [7.795, 3.135, 21.688], [6.059, 0.749, 15.932], [10.516, 3.138, 21.884], [4.202, 3.742, 18.517], [2.579, 3.063, 19.552], [10.51, 10.134, 21.871], [7.749, 8.384, 23.638], [10.684, 5.003, 17.614], [2.54, 10.131, 21.679], [2.544, 6.634, 21.68], [7.775, 3.062, 19.658], [7.886, 6.429, 19.577], [4.934, 1.389, 23.692], [5.323, 8.291, 18.549], [3.792, 6.633, 23.267], [6.79, 4.748, 16.095], [6.633, 9.227, 15.617], [2.436, 6.879, 19.593], [6.849, 2.925, 17.789], [9.461, 6.33, 16.678], [8.484, 8.65, 16.004], [1.131, 4.888, 22.165], [3.868, 8.375, 19.984], [2.496, 8.386, 23.636], [9.121, 4.822, 19.111], [1.316, 8.5, 19.992], [9.043, 10.134, 23.268], [7.746, 1.388, 23.647], [10.029, 8.274, 17.277], [9.046, 7.998, 19.127], [4.936, 4.88, 23.687], [1.129, 8.388, 22.161], [6.378, 8.385, 22.168], [6.495, 6.577, 18.161], [6.542, 1.396, 19.969], [1.215, 6.858, 17.866], [3.061, 1.994, 16.258], [9.451, 10.11, 17.965], [2.699, 5.011, 13.405], [5.229, 1.255, 17.992], [6.675, 9.845, 17.992], [10.116, 3.171, 14.715], [6.155, 8.75, 12.334], [1.52, 9.102, 13.62], [9.765, 3.814, 9.539], [6.642, 4.783, 20.093], [1.646, -0.003, 17.629], [9.094, 7.021, 14.543], [2.946, 8.116, 16.367], [7.02, 7.79, 14.022], [8.845, 4.856, 14.035], [0.513, 1.356, 15.81], [10.52, 1.45, 18.099], [1.501, 2.674, 13.512], [6.723, 4.264, 13.81], [3.984, 9.766, 17.933], [0.634, 8.224, 15.487], [3.216, 7.55, 14.316], [4.067, 4.939, 15.848]]}, "run_times": ["melt and quench of 2 cells with the learned potential PET-MAD, 64 runs (164 atoms): 2,551 to 5,134 s each on 4 vCPUs (AMD EPYC, Intel Xeon).", "r²SCAN relaxation, 128 runs (164 atoms): 140 to 786 s each on 16 vCPUs (AMD EPYC, Intel Xeon).", "HSE06 single point, 4 runs (164 atoms): 558 to 772 s each on 16 vCPUs (AMD EPYC)."]}